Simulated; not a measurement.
{"formula": "YPtGa3", "space_group": "I4mm", "property": "electric field gradients and quadrupole couplings", "method": {"name": "r²SCAN", "program": "dft", "known_error": "In our tests on 74 crystals, 83 quadrupole couplings of various elements lay typically 10% from the measured ones, and within 25% four times in five, though small ones can be far off."}, "notes": ["The gradients are for atoms at rest. Vzz is the tensor's principal value of largest size. A coupling is the size of eQVzz/h, for the isotope's tabulated quadrupole moment Q (Stone, IAEA, INDC(NDS)-0833, 2021). A site's number counts its element's sites in the structure's order.", "Spin–orbit coupling is left out, which can move the gradients at and beside Pt. In our tests it moved some heavy elements' by next to nothing, and Bi's in Bi₂Se₃ by over half."], "caution": "Some of these results are doubtful; see the notes after them.", "values": {"sites": {"Y": {"Vzz_1e21_V_per_m2": 5.31, "asymmetry": 0.0}, "Pt": {"Vzz_1e21_V_per_m2": null}, "Ga1": {"Vzz_1e21_V_per_m2": -3.69, "asymmetry": 0.0, "Vzz_axis": "along c (towards a neighbouring Pt)", "isotope": "69Ga", "quadrupole_coupling_size_MHz": 15.2, "highest_NQR_line_MHz": 7.62}, "Ga2": {"Vzz_1e21_V_per_m2": 7.8, "asymmetry": 0.08, "Vzz_axis": "at right angles to c", "isotope": "69Ga", "quadrupole_coupling_size_MHz": 32.2, "highest_NQR_line_MHz": 16.1}}}, "structure": {"cell": {"a": 4.196, "c": 10.653}, "sites": [["Y", "2a", 0, 0, 0], ["Pt", "2a", 0, 0, 0.3637], ["Ga", "2a", 0, 0, 0.5903], ["Ga", "4b", 0, 0.5, 0.239]], "relaxed_in": "r²SCAN", "starting_structure": "a calculated one from the Alexandria database"}, "ground_state": {"method": "r²SCAN", "program": "dft", "energy_above_hull_meV_per_atom": 13, "magnetic_order": "none"}, "notes_on_the_results": {"notes": ["In 10²¹ V/m², Vzz comes out as −2.84 (asymmetry 0.00) at Pt. That isn't given as a value, since it's what is left of large parts that cancel, on which our codes have disagreed.", "By Löwdin's projections, Ga1's p orbital along the axis of Vzz holds 0.82 electrons, and the two across it 0.79 each on average; Ga2's p orbital along the axis of Vzz holds 0.62 electrons, and the two across it 0.80 each on average. These counts move charge from anions to cations, so they compare only between sites with like neighbours, and to about 0.03 electron. So small an imbalance says little about the gradient.", "At Y, a coarser mesh of k-points may change the gradient by up to a quarter, or by 0.04 × 10²¹ V/m² where it is small."]}, "run_times": {"this_property": ["r²SCAN single point with electric field gradients, 2 runs (5 atoms): 37 s (1,944 k-points) and 67 s (4,608 k-points) on 4 vCPUs (AMD EPYC).", "r²SCAN single point (5 atoms, 972 k-points): 21 s on 4 vCPUs (Intel Xeon).", "Together these used 8.3 vCPU-minutes."]}}